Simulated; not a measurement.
{"formula": "Ag3IF2", "space_group": "C2/m", "property": "electric field gradients and quadrupole couplings", "method": {"name": "r²SCAN", "program": "dft", "known_error": "In our tests on 74 crystals, 83 quadrupole couplings of various elements lay typically 10% from the measured ones, and within 25% four times in five, though small ones can be far off."}, "notes": ["The gradients are for atoms at rest. Vzz is the tensor's principal value of largest size. A coupling is the size of eQVzz/h, for the isotope's tabulated quadrupole moment Q (Stone, IAEA, INDC(NDS)-0833, 2021). A site's number counts its element's sites in the structure's order.", "Spin–orbit coupling is left out, which can move the gradients at and beside I. In our tests it moved some heavy elements' by next to nothing, and Bi's in Bi₂Se₃ by over half.", "The remaining notes are on the crystal's structure and ground state.", "r²SCAN puts Cu's and Ag's filled d levels too high, so such a compound's gap is typically 1 to 2 eV too narrow, and can close."], "caution": "Some of these results are doubtful; see the notes after them.", "structure": {"cell": {"a": 16.499, "b": 4.554, "c": 7.215, "beta": 108.25}, "sites": [["Ag", "4i", 0.0472, 0, 0.3684], ["Ag", "4i", 0.2859, 0, 0.6643], ["Ag", "4i", 0.4062, 0, 0.039], ["I", "4i", 0.1369, 0, 0.791], ["F", "4i", 0.1841, 0, 0.3352], ["F", "4i", 0.4448, 0, 0.7581]], "relaxed_in": "r²SCAN", "starting_structure": "a calculated one from the Alexandria database"}, "values": {"sites": {"Ag1": {"Vzz_1e21_V_per_m2": 4.94, "asymmetry": 0.61}, "Ag2": {"Vzz_1e21_V_per_m2": 8.04, "asymmetry": 0.67}, "Ag3": {"Vzz_1e21_V_per_m2": 4.78, "asymmetry": 0.69}, "I": {"Vzz_1e21_V_per_m2": 11.2, "asymmetry": 0.31, "Vzz_axis": "along a", "isotope": "127I", "quadrupole_coupling_size_MHz": 186, "highest_NQR_line_MHz": 54.7}, "F1": {"Vzz_1e21_V_per_m2": -4.52, "asymmetry": 0.99}, "F2": {"Vzz_1e21_V_per_m2": 1.59, "asymmetry": 0.42}}}, "ground_state": {"method": "r²SCAN", "program": "dft", "energy_above_hull_meV_per_atom": 32, "magnetic_order": "none"}, "notes_on_the_results": {"notes": ["By Löwdin's projections, I's p orbital along the axis of Vzz holds 1.75 electrons, and the two across it 1.80 each on average. These counts move charge from anions to cations, so they compare only between sites with like neighbours, and to about 0.03 electron. In our tests an imbalance of under 0.2 electron followed the gradient poorly.", "Where the asymmetry is near 1, Vzz's sign and axis say little."]}, "run_times": {"this_property": ["r²SCAN single point with electric field gradients (12 atoms, 160 k-points): 20 s on 4 vCPUs (Intel Xeon).", "r²SCAN single point (12 atoms, 160 k-points): 32 s on 4 vCPUs (Intel Xeon).", "Together these used 3.5 vCPU-minutes."]}}